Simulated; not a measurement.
{"step": "SiHCl3* → SiCl3* + H*", "covered_by": "(Cp)*, 3 in the cell, or 1.9 a nm²", "abbreviations": {"Cp": "cyclopentadienyl, C5H5"}, "face": "NiSi(111)", "about": "Part of a network of reactions for the thermal atomic layer deposition of NiSi on itself. The slab was cut from the crystal at rev-vdW-DF2's lattice (a = 5.156, b = 3.364, c = 5.600 Å), and is 8.2 Å thick, with its lowest 57% of atoms held and Ni and Si outermost. In rev-vdW-DF2 it had the lowest surface energy, by only 1 to 3%, of 39 endings of 9 low-index faces that aren't polar, each in its smallest cell, at chemical potentials midway between those of the film's equilibria with its two neighbouring solids. In rev-vdW-DF2's tests of this slab with Cl, CO and an adatom, a finer k-mesh than the energies' moved an energy of adsorption by up to 0.01 eV (0.8%), a wider cell (where the site was the same) by 0.009 eV (0.7%), and more held layers by 0.03 eV (2.3%), where the percentages are of those energies' mean size.", "method": "Plane-wave PAW DFT in our DFT code. rev-vdW-DF2 made the structures and vibrations, from starts that learned potentials proposed, and r²SCAN+rVV10, optB88-vdW and RPBE are single points on those structures. optB88-vdW is close kin to rev-vdW-DF2, so their agreement shows little. RPBE has no dispersion, so it binds large fragments too weakly, to the slab and to each other. A star marks what is adsorbed. Energies are electronic, with no zero-point energy unless they say so. PET-MAD ran with D3 dispersion. The slab is Ni56Si64, with its lowest 68 atoms held, in a cell of 1.54 nm² by 25 Å, with a dipole correction. Its k-mesh is 2×2 shifted for structures and 3×3 shifted for energies, which are extrapolated from a Gaussian smearing of 0.2 eV. Each energy had a search for lower electronic states. rev-vdW-DF2's also tested for a magnet, and the other methods have spin only where it found one. In a bond or a structure the slab's atoms are marked (s) and the layer's (l), and z is from the slab's highest atom under the layer alone. Atoms count as bonded within 1.22 times the sum of their covalent radii plus 0.1 Å, and hollows of different stacking aren't told apart. Wavenumbers are with the slab held still, so by the reduced mass the stretch of a bond to one of its atoms is too low, by up to about half where that atom is much the lighter. The layer is held still too, so the stretch of a heavy atom's bond to one of its light atoms can be several times too low. The layer's copies are spectators, and whatever the equation names is added to them. Every structure has that same count, which stay whole on the slab but are arranged anew, and its energy is taken against the layer alone, as its own search arranged it, which needn't be the lowest way. What is added can squeeze the spectators into the rest of a small cell, which can cost more than on a wide face at this coverage. Only a metal atom that is added, bare or in a complex, may bond to spectators, and not if one of its ligands is their like. Any other bond to one counts as another species, and so as another step. Whether such a layer would form, or last at a process's temperature, isn't tested here. Each reactant and product is at its lowest found, in a cell of its own with the whole layer. But SiHCl3* was sought by landing the free molecule, so a lower form may lie behind a barrier. A path may pass through such a form, and the values still count from the given one.", "the_layer_alone_in_rev-vdW-DF2": {"copies_by_their_bonds": {"C to 1 Si (×3)": 3}}, "search": "The learned potential PET-MAD began 18 scans and 40 guesses with the bonds half made, tried tops in 64 further arrangements of the spectators, and refined the lowest. DFT tried 1 of its lowest paths, and a lower one may exist. Moves between sites, of the spectators too, are taken to be faster than the step.", "known_errors": ["Against 15 barriers of small molecules on Ru, Rh, Ir and NiAl, derived from measurements (three are those of functionals that match molecular beams, one of them RPBE), the mean absolute error was 0.41 eV (46% of the mean size) in rev-vdW-DF2, 0.50 (55%) in r²SCAN+rVV10, 0.35 (39%) in optB88-vdW and 0.16 (18%) in RPBE. On average rev-vdW-DF2 put the 7 from the gas 0.56 eV (77%) too low, the 5 splittings on the surface 0.29 eV (31%) too low and the 3 recombinations 0.28 eV (22%) too high. In rev-vdW-DF2, 29 differences between them of over 0.2 eV (0.87 on average) were 58% off, and 86% had the right sign. So rev-vdW-DF2 missed our pass mark (0.2 eV and 25%, with differences under 50% off and 85% right in sign). RPBE met it. Trends between faces are barely tested. No measured case had a halogen, a precursor or a large ligand, or was on Mo or a silicide.", "That check is of clean faces. Among spectators only two values were checked, water's binding among O on Ru and CO's barrier to burning among O on Rh (with 0.44 of a layer, against the measured 0.5), and the mean absolute error was 0.18 eV (20% of the mean size) in rev-vdW-DF2, 0.33 (37%) in r²SCAN+rVV10, 0.18 (21%) in optB88-vdW and 0.27 (30%) in RPBE. These are too few for a pass.", "A lower arrangement may exist. A fragment that is no step's reactant has seldom had such a start.", "Of 161 random states and tops on covered faces, a search twice as long from another seed found one lower by over 0.1 eV for 29 (18%), by 1.12 eV at most, and only a higher one for 25. It found one for 1 of the 2 that had none.", "In 14 random cases with no spin in the narrower cells, VASP's r²SCAN+rVV10 gave the saddles' heights over their two ends within 0.008 eV of this program's on average (1.0% of their mean size), and 0.04 eV at worst."], "outcome": "The top is a saddle that was converged on DFT's forces, with a negative curvature along its mode. DFT relaxations from its two sides gave the structures before and after it. Those could stop at 0.05 eV/Å, so either may be a shelf and no true minimum. The saddle's mode hardly changes the reacting Si–H distance, so it's mainly another motion, such as a turn, a slide or an approach to the slab.", "top_above_the_reactants_eV": {"covered": {"rev-vdW-DF2": 0.25, "r²SCAN+rVV10": 0.22, "optB88-vdW": 0.27, "RPBE": 0.47, "range": "0.25 eV, 83% of their mean size (0.05 eV without RPBE)"}, "clean": {"rev-vdW-DF2": 0.3, "r²SCAN+rVV10": 0.28, "optB88-vdW": 0.36, "RPBE": 0.51}}, "top_above_the_free_molecule_eV": {"covered": {"rev-vdW-DF2": -0.24, "r²SCAN+rVV10": -0.27, "optB88-vdW": -0.4, "RPBE": 0.61, "range": "1.01 eV, 266% of their mean size (0.16 eV without RPBE)", "signs": "differ, but only by RPBE's"}, "clean": {"rev-vdW-DF2": -0.11, "r²SCAN+rVV10": -0.15, "optB88-vdW": -0.13, "RPBE": 0.72}}, "rise_of_the_top_from_the_clean_face_eV": {"rev-vdW-DF2": -0.13, "r²SCAN+rVV10": -0.12, "optB88-vdW": -0.26, "RPBE": -0.11, "range": "0.15 eV, 97% of their mean size (0.14 eV without RPBE)", "signs": "agree"}, "rates": {"about": "By transition-state theory, at kT/h over the highest in free energy of the top and the two sides, with no tunnelling, diffusion or count of equivalent paths. Where two fragments meet, a constant is per site, and is to be multiplied by both coverages. The adsorbate's atoms vibrate harmonically on a rigid slab, with imaginary modes and those under 50 cm⁻¹ raised to that, which understates the entropy of what is loosely bound. They leave out the layer's own vibrations and the entropy of its arrangements. The products apart have no energy here, so no rise to them is counted.", "°C": [200, 300, 400], "forward": {"rev-vdW-DF2_zero_point_change_to_the_top_eV": -0.02, "rev-vdW-DF2_prefactor_over_the_top_at_300_°C_per_s": "6.7e+11", "log10_rate_constant_per_s": {"rev-vdW-DF2": [9.3, 9.8, 10.1], "r²SCAN+rVV10": [9.7, 10.1, 10.4], "optB88-vdW": [9.2, 9.6, 10.0], "RPBE": [7.0, 7.8, 8.4], "range": [2.7, 2.3, 2.0], "range_without_RPBE": [0.5, 0.5, 0.4]}}, "from_the_gas": {"about": "Of an ideal gas that is trapped at every collision, and then either leaves or takes this step, on 15 sites a nm². It assumes a free way to where the path begins, which may be a ready hole in the layer, so the real chance may be orders of magnitude lower.", "collisions_per_site_and_s_at_10_Pa": [6900.0, 6300.0, 5800.0], "log10_chance_per_collision_if_the_way_in_is_free": {"rev-vdW-DF2": [-1.8, -2.1, -2.2], "r²SCAN+rVV10": [-1.5, -1.8, -2.0], "optB88-vdW": [-0.3, -0.7, -1.1], "RPBE": [-10.8, -9.5, -8.6], "range": [10.5, 8.8, 7.5], "range_without_RPBE": [1.5, 1.4, 1.1]}}}, "in_rev-vdW-DF2": {"apart": {"SiHCl3*": "no bond to the slab", "H*": "H to 1 Si"}, "along_the_path": {"before": {"eV_against_the_top_on_the_structures_mesh": -0.22, "parting_Si2–H3_Å": 1.48, "bonded": "it lies clear of the slab"}, "top": {"eV_against_the_top_on_the_structures_mesh": 0.0, "parting_Si2–H3_Å": 1.55, "bonded": "Si to 1 Ni; H to 1 Ni"}, "after": {"eV_against_the_top_on_the_structures_mesh": -0.75, "parting_Si2–H3_Å": 2.8, "bonded": "Si to 1 Ni and 1 Si; H to 1 Ni and 1 Si"}}, "at_the_top": {"bonds_to_the_slab_Å": {"Si2–Ni(s)": [2.85], "H3–Ni(s)": [1.64]}, "own_bonds_Å": {"Cl1–Si2": 2.07, "Si2–H3": 1.55, "Si2–Cl4": 2.06, "Si2–Cl5": 2.07}, "bader_charge_e": -0.13, "bader_charges_e": {"Cl1": -0.74, "Si2": 2.63, "H3": -0.55, "Cl4": -0.73, "Cl5": -0.73}, "work_function_eV": {"the_layer_alone": 3.72, "with_it": 4.07}, "wavenumbers_cm-1": "79i 15 29 37 77 98 155 170 201 398 515 535 542 1119 1670", "to_the_nearest_spectators_Å": ["Si2–H(l) 3.00", "Cl4–H(l) 3.20", "Cl5–H(l) 3.89"], "structure_Å": "Cl1 0.00 0.00 2.76; Si2 0.20 -2.06 2.69; H3 0.52 -2.94 1.45; Cl4 -1.47 -2.85 3.59; Cl5 1.87 -2.49 3.83; Ni(s) 0.19 -2.55 -0.12; H(l) 0.17 -5.03 2.31; H(l) -4.45 -2.78 2.41; H(l) 4.45 0.23 2.78"}}, "notes": ["Some of the clean face's values are from a cell of another width.", "In RPBE the reactant lies above the free molecule at this structure, so barriers and rates from that state mean little there."], "run_times": ["a search for a fragment's layers with the learned potential PET-MAD (200 atoms): 3,803 s on 16 vCPUs (AMD EPYC).", "anneals by molecular dynamics, and relaxations with a learned potential, and not DFT (150 atoms): 98 s on one shared H100.", "relaxations with a learned potential, and not DFT (150 atoms): 2 s on one shared H100.", "rev-vdW-DF2 relaxation of a slab in our DFT code, 4 runs (150 atoms): 101 to 175 s each on 16 vCPUs (AMD EPYC).", "rev-vdW-DF2 single point on a slab in our DFT code, with a search for lower electronic states, 4 runs (150 to 155 atoms): 44 to 1,449 s each on 16 vCPUs (AMD EPYC, Intel Xeon).", "a search for a fragment's poses with the learned potential PET-MAD (125 atoms): 744 s on 16 vCPUs (Intel Xeon).", "a search for a step's saddles with the learned potential PET-MAD, 2 runs (125 to 155 atoms): 2,127 to 2,298 s each on 16 vCPUs (AMD EPYC, Intel Xeon).", "a search for a fragment's poses among spectators with the learned potential PET-MAD (155 atoms): 943 s on 16 vCPUs (AMD EPYC).", "rev-vdW-DF2 search for a saddle and its ends in our DFT code, with the learned potential PET-MAD choosing the steps (155 atoms): 988 s on 16 vCPUs (AMD EPYC).", "r²SCAN+rVV10 single point on a slab in our DFT code, with a search for lower electronic states, 2 runs (150 to 155 atoms): 278 to 417 s each on 16 vCPUs (AMD EPYC).", "optB88-vdW single point on a slab in our DFT code, with a search for lower electronic states, 2 runs (150 to 155 atoms): 192 to 370 s each on 16 vCPUs (Intel Xeon).", "RPBE single point on a slab in our DFT code, with a search for lower electronic states, 2 runs (150 to 155 atoms): 162 to 289 s each on 16 vCPUs (Intel Xeon).", "rev-vdW-DF2 force constants of an adsorbate by finite differences in our DFT code (155 atoms): 1,674 s on 16 vCPUs (Intel Xeon)."]}